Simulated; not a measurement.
{"formula": "Ba2LaBiO6", "space_group": "C2/m", "property": "Seebeck coefficient against doping and temperature", "of": {"carriers": "electrons"}, "method": {"name": "Boltzmann equation at a constant relaxation time, on r²SCAN's bands with spin–orbit coupling", "program": "The DFT code and BoltzTraP2 26.3.1"}, "notes": ["BoltzTraP2 interpolated the bands from 298 k-points that symmetry leaves distinct, and misses further points near the edges by about 2 meV.", "Each mass is that of one parabolic band with as many electrons and the same conductivity or Seebeck coefficient.", "The values without an axis are for grains of all orientations side by side. In so low a symmetry the axes are the conductivity's principal ones, which are found anew at each doping and temperature.", "While one sign of carrier conducts, the coefficient depends on how the relaxation time changes with energy, and not on its length. The second set of values has scattering in proportion to the density of states, which in doped crystals missed measurements by more, nearly always falling short, and sometimes had the wrong sign.", "Doping only moves the Fermi level in the static crystal's bands, which is crude at 10²¹ per cm³. Phonon drag and polarons are left out, and whether the crystal can be so doped or so heated isn't calculated.", "The remaining notes are on the crystal's structure and ground state.", "The gap in r²SCAN is typically 20 to 30% too narrow, by our tests."], "caution": "Some of these results are doubtful; see the notes after them.", "values": {"net_doping_per_cm3": [1e+18, 1e+19, 1e+20, 1e+21], "seebeck_coefficient_microvolt_per_K": {"300 K": [-404, -214, -88, -36], "600 K": [-524, -331, -172, -70], "900 K": [-609, -413, -234, -98]}, "seebeck_coefficient_with_scattering_by_density_of_states_microvolt_per_K": {"300 K": [-348, -163, -19, -3], "600 K": [-437, -242, -72, -9], "900 K": [-500, -303, -123, -20]}, "seebeck_coefficient_by_axis_microvolt_per_K": {"best conducting": {"300 K": [-404, -214, -86, -36], "600 K": [-522, -328, -168, -69], "900 K": [-605, -409, -230, -96]}, "second": {"300 K": [-404, -214, -90, -36], "600 K": [-526, -332, -174, -70], "900 K": [-611, -415, -236, -100]}, "third": {"300 K": [-403, -214, -89, -36], "600 K": [-525, -332, -174, -71], "900 K": [-611, -415, -236, -100]}}, "conductivity_over_relaxation_time_1e18_per_ohm_m_s": {"300 K": [0.056, 0.55, 5.0, 37], "600 K": [0.051, 0.5, 4.7, 35], "900 K": [0.045, 0.45, 4.2, 32]}, "conductivity_over_relaxation_time_by_axis_1e18_per_ohm_m_s": {"best conducting": {"300 K": [0.062, 0.61, 5.6, 38], "600 K": [0.056, 0.56, 5.1, 36], "900 K": [0.049, 0.48, 4.6, 33]}, "second": {"300 K": [0.053, 0.52, 4.8, 36], "600 K": [0.049, 0.48, 4.5, 34], "900 K": [0.043, 0.43, 4.1, 31]}, "third": {"300 K": [0.052, 0.51, 4.7, 35], "600 K": [0.048, 0.47, 4.4, 33], "900 K": [0.042, 0.42, 4.0, 31]}}, "fermi_level_above_the_conduction_band_bottom_eV": {"300 K": [-0.06, 0.01, 0.14, 0.38], "600 K": [-0.17, -0.05, 0.11, 0.36], "900 K": [-0.33, -0.15, 0.05, 0.34]}, "conductivity_mass_in_electron_masses": {"300 K": [0.51, 0.51, 0.56, 0.77], "600 K": [0.55, 0.56, 0.6, 0.82], "900 K": [0.63, 0.63, 0.67, 0.89]}, "seebeck_mass_in_electron_masses": {"300 K": [0.5, 0.5, 0.67, 1.2], "600 K": [0.64, 0.65, 0.8, 1.2], "900 K": [0.82, 0.83, 0.92, 1.2]}, "highest_power_factor_over_relaxation_time_1e10_W_per_m_K2_s": {"300 K": 6.1, "600 K": 19, "900 K": 33}, "doping_at_that_power_factor_per_cm3": {"300 K": 3e+20, "600 K": 5e+20, "900 K": 5e+20}, "seebeck_coefficient_at_that_power_factor_microvolt_per_K": {"300 K": -64, "600 K": -102, "900 K": -131}, "with_a_coefficient_of_at_least_100_microvolt_per_K": {"highest_power_factor_over_relaxation_time_1e10_W_per_m_K2_s": {"300 K": 3.3}, "doping_at_that_power_factor_per_cm3": {"300 K": 6e+19}, "seebeck_coefficient_at_that_power_factor_microvolt_per_K": {"300 K": -101}}, "gap_of_these_bands_eV": 2.59}, "structure": {"cell": {"a": 10.715, "b": 6.205, "c": 6.27, "beta": 125.11}, "sites": [["Ba", "4i", 0.2475, 0, 0.739], ["La", "2a", 0, 0, 0], ["Bi", "2d", 0, 0.5, 0.5], ["O", "4i", 0.266, 0, 0.1887], ["O", "8j", 0.043, 0.2613, 0.3099]], "relaxed_in": "r²SCAN", "starting_structure": "a calculated one from the Materials Project"}, "ground_state": {"method": "r²SCAN", "program": "dft", "energy_above_hull_meV_per_atom": 0, "magnetic_order": "none"}, "notes_on_the_results": {"notes": ["The bands have a gap of 2.59 eV, against a gap of 2.62 eV without spin–orbit coupling. r²SCAN puts empty f bands too low and filled ones too high, so these results would be unreliable if the narrow f bands of La lay near a band edge, which this calculation doesn't tell.", "Within 0.3 eV of their bottom, the conduction bands have minima at the zone-boundary point k = (1, 0, 0) (one valley) and at the zone-boundary point k = (0.5, 0.5, −0.5) (2 valleys, 0.17 eV higher). Here k is in the reciprocal axes of the conventional cell. Valleys with a barrier of under 15 meV between them count as one.", "The highest power factor is sought among the dopings of 10¹⁷ to 10²¹ per cm³ that give the coefficient the carriers' own sign, and leave the Fermi level within 0.5 eV of the gap. At 300 K its coefficient is under 100 μV/K in size, so the carriers' own conduction of heat would leave a poor thermoelectric."], "on_the_method": {"known_error": "In our only tests with gaps over 1 eV in r²SCAN, on three oxides and TiCoSb, whose gaps reach 2.2 eV, it fell short of all 14 measured coefficients, typically by a third."}}, "run_times": {"this_property": ["r²SCAN+SOC single point with band energies, 3 runs (10 atoms, 60 k-points): from 15 s (bands at 42 k-points) to 35 s (bands at 228 k-points) on 16 vCPUs (AMD EPYC), summing to 71 s.", "BoltzTraP2, band interpolation and Boltzmann transport (10 atoms, 11 bands, 298 irreducible k-points): 8 s on 4 vCPUs (AMD EPYC).", "BoltzTraP2, band interpolation and search for valleys (10 atoms, 11 bands, 298 irreducible k-points): 3 s on 4 vCPUs (AMD EPYC).", "Together these used 20 vCPU-minutes."]}}